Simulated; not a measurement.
{"material": "amorphous W₆₂Ni₃₈", "family": "amorphous metals", "design": {"base": "W", "second": "Ni", "second_percent": 38, "third": null, "third_percent": 0, "fourth": null, "fourth_percent": 0}, "nominal_atomic_percent": {"Ni": 38.0, "W": 62.0}, "method": "One cell of this glass, which learned potentials quenched from the melt and DFT then relaxed. One cell's values scatter about the glass's. So fast a quench leaves more disorder than a real glass has, and the composition may really crystallise or unmix. VASP then calculated the cells in r²SCAN at one k-point, without spin. A cell counts as relaxed if no force is over 0.15 eV/Å. For the moduli, our DFT code relaxed the atoms of this cell further, to a tolerance of 0.01 eV/Å, in r²SCAN at one k-point, at VASP's volume and with spin treated as in VASP. No atom moved by more than 0.04 Å. Our DFT code then relaxed the atoms again under each of six strains, at ±1%. A cell gives no moduli if an atom then moves by over 0.15 Å. One k-point is coarse for a metal, so a finer mesh could move the moduli either way. The moduli are Voigt's averages, an upper bound. Neighbours are counted within the mean of their solid-angle shells, and their means are over the atoms. The mean bond length averages each kind of bond's median. The formation energy is from the elements' crystals and molecules, whose runs had their own cutoff and k-meshes, with no correction.", "check_against_measurements": {"summary": "Against measurements on amorphous metals, this method's mean error, and its root-mean-square error in a change, were: density 3% high and 9% (31 cases); Young's modulus 9% low and 17% (58 cases, and 2 with no value). Over amorphous materials of all sorts, they were 1% high and 2% for 50 bond lengths, and 1% high and 13% for 53 coordination numbers. No formation energy or thermal conductivity was compared. Magnetisations were compared almost only for alloys rich in Fe, Co and Ni. The spins start parallel, so a dilute alloy can keep a moment here and really be no ferromagnet, as Co₄₅Y₅₅ did, with 0.12 T. Moduli for which DFT relaxed the atoms under strain, as here, weren't compared with measurements. In those that were, a learned potential proposed how the atoms shift, which relaxes them less fully, and so gives stiffer values. So this record's method is probably further below measured moduli, on average, than that comparison shows.", "properties": {"density": {"bar": "missed, with an error in a change of 9%, against a bar of 5.5% and 80% for predicting no change", "least_change_taken_as_resolved": "10%"}, "Young's modulus": {"bar": "unchecked", "least_change_taken_as_resolved": "22%"}}}, "atoms_in_the_cell": {"Ni": 38, "W": 62}, "density_g_per_cm3": 16.094, "youngs_modulus_gpa": 159.314, "mean_coordination": 12.54, "mean_bond_length_angstrom": 2.723, "formation_energy_ev_per_atom": 0.254, "bulk_modulus_gpa": 269.198, "shear_modulus_gpa": 56.842, "failures": [], "structure_from_the_learned_potential": {"cubic_cell_side_angstrom": 11.214, "positions_angstrom": {"Ni": [[10.562, 3.071, 5.225], [8.953, 2.199, 3.188], [6.594, 1.546, 3.712], [2.912, 6.809, 9.494], [5.509, 8.858, 2.073], [7.12, 9.318, 9.666], [5.212, 0.021, 8.733], [3.58, 5.074, 11.211], [5.501, 8.016, 4.4], [2.404, 8.59, 7.743], [5.258, 5.984, 9.736], [11.138, 2.952, 0.534], [6.188, 3.108, 5.62], [3.568, 11.17, 5.848], [1.181, 4.624, 1.697], [9.266, 10.304, 9.794], [10.187, 3.428, 9.652], [7.734, 8.406, 2.982], [7.204, 0.526, 10.232], [8.381, 4.108, 5.048], [9.974, 7.997, 1.843], [8.213, 5.856, 6.83], [4.583, 4.341, 3.852], [4.708, 3.617, 1.588], [0.38, 6.571, 2.951], [1.969, 2.404, 8.84], [5.917, 0.593, 5.961], [6.843, 11.024, 2.161], [6.481, 4.651, 0.359], [2.718, 2.941, 2.931], [3.169, 5.615, 2.374], [3.562, 6.335, 4.871], [8.241, 6.308, 4.127], [0.096, 7.974, 6.872], [7.711, 2.975, 10.026], [3.297, 8.764, 5.392], [8.776, 3.649, 0.976], [1.29, 7.466, 4.905]], "W": [[9.725, 10.27, 6.446], [0.332, 2.459, 2.916], [5.295, 10.388, 0.049], [2.998, 9.83, 1.442], [9.18, 1.194, 8.692], [9.557, 10.573, 2.48], [1.172, 0.61, 1.303], [0.775, 3.871, 7.245], [10.376, 5.708, 8.379], [5.644, 6.303, 2.529], [1.229, 4.802, 10.052], [1.405, 7.213, 0.801], [2.386, 0.034, 7.972], [6.71, 7.329, 8.167], [8.031, 9.608, 0.695], [3.664, 4.163, 6.114], [1.193, 10.038, 5.782], [7.74, 10.559, 4.589], [2.201, 9.453, 10.218], [0.786, 9.263, 2.952], [10.703, 0.496, 4.473], [4.2, 2.002, 7.429], [11.161, 1.349, 7.156], [6.139, 4.42, 7.898], [6.568, 7.428, 0.058], [4.015, 7.507, 0.441], [7.44, 10.456, 7.585], [4.344, 1.116, 1.78], [1.8, 6.157, 7.055], [9.358, 1.142, 0.385], [8.418, 1.579, 5.8], [4.348, 1.93, 4.496], [6.992, 4.03, 3.007], [9.015, 3.597, 7.44], [3.165, 7.918, 3.113], [10.444, 5.78, 5.553], [3.313, 0.652, 10.39], [9.325, 7.715, 10.495], [0.364, 0.95, 10.045], [6.816, 2.069, 1.102], [5.238, 9.443, 6.626], [3.483, 4.439, 8.751], [2.486, 2.868, 0.375], [9.12, 8.147, 7.954], [6.101, 5.641, 5.425], [10.462, 5.523, 0.292], [8.242, 6.183, 1.603], [6.757, 1.889, 7.984], [4.372, 6.794, 7.256], [8.049, 5.411, 9.715], [1.431, 4.729, 4.423], [0.159, 9.97, 8.466], [5.071, 2.693, 10.226], [4.959, 10.505, 3.807], [1.834, 2.02, 5.519], [7.625, 8.187, 5.715], [11.095, 9.702, 0.305], [10.012, 8.431, 4.46], [2.362, 0.16, 3.642], [0.58, 7.485, 9.462], [4.629, 8.716, 9.227], [9.977, 4.639, 3.05]]}}, "structure_relaxed_by_dft": {"cubic_cell_side_angstrom": 11.203, "positions_angstrom": {"Ni": [[10.502, 3.1, 5.208], [8.821, 2.148, 3.284], [6.485, 1.53, 3.663], [2.957, 6.779, 9.471], [5.511, 8.853, 1.977], [7.185, 9.237, 9.646], [5.049, 11.202, 8.57], [3.876, 4.991, 0.158], [5.635, 7.941, 4.22], [2.431, 8.614, 7.712], [5.286, 5.947, 9.699], [0.004, 2.946, 0.366], [6.131, 3.111, 5.596], [3.563, 11.136, 5.91], [1.115, 4.603, 1.681], [9.273, 10.271, 9.822], [10.482, 3.264, 9.399], [7.744, 8.497, 2.974], [7.193, 0.486, 10.282], [8.336, 4.15, 5.091], [9.978, 7.967, 1.87], [8.25, 5.889, 6.834], [4.344, 4.371, 3.818], [4.792, 3.446, 1.739], [0.45, 6.578, 2.99], [1.744, 2.468, 8.971], [5.865, 0.626, 5.956], [6.871, 11.006, 2.099], [6.517, 4.591, 0.408], [2.561, 2.773, 2.871], [2.991, 5.742, 2.386], [3.584, 6.396, 4.829], [8.161, 6.347, 4.118], [0.083, 7.957, 6.861], [7.843, 2.963, 10.065], [3.338, 8.734, 5.436], [8.886, 3.593, 1.13], [1.31, 7.475, 4.923]], "W": [[9.691, 10.268, 6.47], [0.042, 2.522, 2.758], [5.251, 10.344, 11.145], [2.97, 9.857, 1.367], [9.109, 1.151, 8.698], [9.568, 10.585, 2.48], [1.21, 0.682, 1.412], [0.805, 3.868, 7.184], [10.394, 5.691, 8.385], [5.478, 6.189, 2.406], [1.317, 4.864, 10.11], [1.295, 7.34, 0.825], [2.242, 0.132, 7.941], [6.732, 7.277, 8.138], [8.073, 9.504, 0.695], [3.626, 4.235, 6.12], [1.153, 10.003, 5.771], [7.728, 10.615, 4.579], [2.324, 9.501, 10.09], [0.753, 9.312, 2.971], [10.7, 0.541, 4.476], [4.077, 2.068, 7.39], [11.106, 1.395, 7.185], [6.158, 4.436, 7.818], [6.559, 7.373, 0.044], [3.974, 7.493, 0.414], [7.378, 10.511, 7.63], [4.387, 1.003, 1.726], [1.801, 6.171, 7.091], [9.367, 1.112, 0.404], [8.348, 1.613, 5.842], [4.268, 1.951, 4.453], [6.957, 4.087, 3.053], [9.0, 3.598, 7.432], [3.174, 8.052, 3.128], [10.446, 5.807, 5.576], [3.326, 0.789, 10.339], [9.434, 7.71, 10.531], [0.347, 0.828, 10.108], [6.885, 2.096, 1.163], [5.368, 9.4, 6.456], [3.512, 4.345, 8.85], [2.569, 2.924, 0.377], [9.117, 8.154, 8.012], [6.06, 5.644, 5.372], [10.428, 5.466, 0.265], [8.232, 6.185, 1.6], [6.677, 1.901, 8.033], [4.352, 6.73, 7.305], [8.062, 5.398, 9.724], [1.468, 4.627, 4.392], [0.149, 9.918, 8.449], [5.197, 2.707, 10.295], [4.974, 10.485, 3.799], [1.762, 1.966, 5.503], [7.648, 8.185, 5.724], [11.159, 9.678, 0.292], [9.997, 8.433, 4.46], [2.388, 0.089, 3.694], [0.631, 7.476, 9.443], [4.709, 8.663, 9.153], [9.945, 4.734, 3.173]]}}, "run_times": ["tight r²SCAN relaxation in our DFT code, 6 runs (100 atoms): 31 to 138 s each on 16 vCPUs (AMD EPYC, Intel Xeon).", "r²SCAN relaxations in our DFT code at a strain of each sign, 27 runs (100 atoms): 58 to 494 s each on 16 vCPUs (AMD EPYC, Intel Xeon)."]}